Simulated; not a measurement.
{"formula": "Ba4Ti3O10", "space_group": "Fmm2", "property": "point defect", "of": {"defect": "Nb on Ti's site", "site": ["Ti", "4a", 0, 0, 0.4855]}, "method": {"name": "r²SCAN supercell at one k-point, searched from several starting structures in PBEsol, relaxed in VASP, given its energies by single points in our DFT code, corrected for its size, and set against HSE06's band edges", "program": "VASP 6.6.1 for the supercells' structures, with our DFT code for their energies, our DFT code for the band edges and the permittivity, and pydefect 0.10.1 for the correction", "known_error": "Twenty donors' levels were 0.15 eV from measured ones on average, but the seven deeper than 0.1 eV were 0.4 off and the worst 1.4; formation energies were 0.5 eV off for Schottky and Frenkel pairs, nearly all in halides, and a like calculation of neutral oxygen vacancies was 0.8 eV off. All those tests but the oxygen vacancies' had VASP's energies for the supercells, and not our DFT code's. The cells weren't relaxed again in our DFT code, which would usually change the energies only slightly."}, "notes": ["Charges from +1 to −1 were calculated, in a supercell of 85 atoms whose images lie 9.0 Å apart. There, at one mean-value k-point, away from Γ, VASP relaxed eleven defect structures with PBEsol, and then, with r²SCAN, the best at each charge that the defect held. A relaxation stops, often at its first step in the second functional, once it is predicted to gain under 4 meV more in the first or 8 meV in the second, and that gain is counted. One that runs out of steps may have up to 50 meV left. The size correction (after Kumagai and Oba) uses a static permittivity of 29 to 44 by axis. Of two sites it is on the one that is lowest at a charge of +1, by 0.12 eV in PBEsol. Its other charges were started only there, and on another site its levels may differ.", "Only the nearest neighbours are listed, so longer bonds may be left out. In such a compound of Ti, HSE06's gap may be too wide as well as too narrow, and the levels' depths err with it. The edges' error also passes into the formation energies of charged states, and of those with a shallow or localised carrier.", "The remaining notes are on the crystal's structure and ground state.", "The gap in r²SCAN is typically 20 to 30% too narrow, by our tests."], "caution": "Some of these results are doubtful; see the notes after them.", "values": {"host_band_gap_eV": 3.84, "stable_charges": [1, 0], "further_charges_may_be_stable": true, "transition_levels": [{"charges": "+1/0", "above_valence_band_eV": null, "below_conduction_band_eV": null}], "formation_energy_with_fermi_level_at_valence_band_top_eV": {"+1": -3.3, "0": null}, "formation_energy_with_fermi_level_in_mid_gap_eV": -1.38, "growth_for_these_energies": {"favours_the_defect": "most", "chemical_potentials_from_elements_at_0_K_eV": {"Nb": -2.02, "Ti": -3.25}, "in_equilibrium_with": ["solid BaTiO₃ from the Materials Project", "solid Ba₃Ti₂NbO₉ from Alexandria"]}, "unpaired_electrons": {"+1": 0, "0": 1}}, "structure": {"cell": {"a": 5.701, "b": 29.168, "c": 5.722}, "sites": [["Ba", "8c", 0, 0.0677, 0], ["Ba", "8c", 0, 0.2016, 0.0016], ["Ti", "4a", 0, 0, 0.4855], ["Ti", "8c", 0, 0.1374, 0.4879], ["O", "8c", 0, 0.068, 0.5158], ["O", "8c", 0, 0.2036, 0.5152], ["O", "8d", 0.244, 0, 0.2691], ["O", "16e", 0.2446, 0.1369, 0.2669]], "relaxed_in": "r²SCAN", "starting_structure": "a calculated one from the Materials Project"}, "ground_state": {"method": "r²SCAN", "program": "our DFT code", "energy_above_hull_meV_per_atom": 3, "magnetic_order": "none"}, "notes_on_the_results": {"notes": ["Aligned by the mean electrostatic potential, HSE06's valence-band top lies 0.72 eV below r²SCAN's, and its conduction-band bottom 0.43 eV above r²SCAN's, whose gap is 2.69 eV with the supercell's settings. Unless it is said below, a deep level stays put while those edges move, so its depth changes by that edge's shift.", "The formation energies and levels are from single points in our DFT code with r²SCAN, at the same k-point, on the structures that VASP relaxed: the perfect cell's and the defect's at a charge of +1, and also as the trapped electron distorts it. The elements' energies are our DFT code's too, as the chemical potentials are. The structures, the spins, the orbitals that decide which states count and the relaxation that follows a capture are VASP's. So are r²SCAN's own gap and band edges above.", "It isn't known whether the defect can turn negative.", "At a charge of +1, it has 6 O at 1.95 to 2.11 Å, where Ti had 6 O at 1.86 to 2.18 Å. At a charge of 0 the defect has the localised electron. 49% of its orbital is on one Ti, with 9% on another Ti and 7% on one Nb nearby. The first Ti's 6 bonds to O, of 1.88 to 2.16 Å, change by between −0.05 and +0.10 Å.", "These energies put the crystal 3 meV per atom above its competing phases of other formulas, which is within the functional's error, so it is taken as level with them, which narrows the chemical potentials' range or fixes them.", "The following capture's numbers are only for information, and aren't settled, since the energy of one of its two charges isn't. At a charge of 0 the defect can capture a hole from the valence-band top, which frees 3.67 eV. The atoms then move, by 1.1 amu^½ Å in mass-weighted distance, and give 0.49 eV to phonons, so the emission peaks at 3.18 eV. Of that relaxation, 0.23 eV is the correction for the cell's size, mostly for the ions' polarisation beyond it. The motion and its forces are only those within the cell. By the forces that set off that motion, the phonons' mean energy is 77 meV, and so the Huang–Rhys factor is 6.4. That makes the band 0.46 eV wide at half its height in the cold, and 0.48 eV at 300 K. The two states' parabolas cross 5.2 eV up, which is the classical barrier to capture without light. Any error in HSE06's gap passes into these energies.", "Where Nb has a partly filled d or f shell, its levels are less sure, since r²SCAN misplaces such a shell. At a charge of −1 the extra electrons spread widely from each of the search's usual starting structures that settled in PBEsol, whose conduction band lies too low. So four distorted starting structures were relaxed again at a k-point where that band lies 0.20 eV higher. None gave a settled structure with those electrons localised in the gap. A DX centre isn't ruled out.", "At a charge of 0 the electron is loosely trapped. In our tests such ones came out up to 1.1 eV deeper than in HSE06, so that charge's energy and levels aren't settled.", "These numbers aren't settled, and are only for information. With the Fermi level at the valence-band top, the formation energy came out at 0.37 eV at a charge of 0. A localised carrier's energy is from an orbital of the distorted cell without it, and moves with its band edge from r²SCAN to HSE06. Counted from the valence-band top, the runs put the level (+1/0) at 3.67 eV.", "O₂ is taken as no richer than at 1000 K and 1 bar, and all else is at 0 K. With the Fermi level less than 3.30 eV above the valence-band top its energy is below zero, so it would form until it had pushed the Fermi level back."]}, "run_times": {"this_property": ["Our DFT code, r²SCAN single point, 4 runs: from 17 s (17 atoms, 40 k-points) to 66 s (85 atoms, 1 k-point, charged cell) on 4 vCPUs, summing to 3.0 min.", "Our DFT code, HSE06 single point with band energies (17 atoms, 49 k-points, bands at 4 k-points): 2.2 min on 16 vCPUs (AMD EPYC).", "Our DFT code, r²SCAN single point with band energies, 2 runs (17 atoms, 81 k-points): 24 s (bands at 4 k-points) and 32 s (bands at 15 k-points) on 4 vCPUs.", "Our DFT code, r²SCAN DFPT Γ-point phonons, permittivity and Born charges with their ground state (17 atoms, 60 k-points, further k-points of its own for the field's response): 45 s on 16 vCPUs (AMD EPYC).", "pydefect, finite-size charge corrections, 18 runs: 2 to 6 s each on 4 vCPUs (AMD EPYC), summing to 52 s.", "Its runs, timed or not, include those on the perfect crystal, and any on an element, but not those behind its hull of competing phases."]}}